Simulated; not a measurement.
{"formula": "SrYAuS3", "space_group": "Cmcm", "property": "lattice thermal conductivity", "of": {"temperature_K": 300}, "method": {"name": "harmonic phonons by finite displacements in r²SCAN", "program": "Our DFT code for the forces and phonopy 4.13 for the interpolation, with our own scripts for the force constants and sums", "known_error": "In our tests of r²SCAN, 11 of 136 crystals with a measured structure had an imaginary mode, and in 7 crystals whose lowest mode was at 20i to 73i cm⁻¹, VASP's lay within 9 cm⁻¹ of it."}, "notes": ["The values leave out spin–orbit coupling.", "The remaining notes are on the crystal's structure and ground state.", "The gap in r²SCAN is typically 20 to 30% too narrow, by our tests."], "caution": "Some of these results are doubtful; see the notes after them.", "structure": {"cell": {"a": 4.013, "b": 13.273, "c": 10.311}, "sites": [["Sr", "4c", 0, 0.2484, 0.25], ["Y", "4a", 0, 0, 0], ["Au", "4c", 0, 0.5347, 0.25], ["S", "4c", 0, 0.9135, 0.25], ["S", "8f", 0, 0.3597, 0.5542]], "relaxed_in": "r²SCAN", "starting_structure": "a calculated one from the Open Quantum Materials Database"}, "values": {"conductivity_W_per_m_K": null}, "ground_state": {"method": "r²SCAN", "program": "our DFT code", "energy_above_hull_meV_per_atom": 90, "magnetic_order": "none"}, "notes_on_the_results": {"notes": ["No conductivity was calculated, since the Boltzmann equation needs every phonon to be real.", "There are imaginary modes at 4 of the 6 wavevectors that were calculated. The lowest calculated mode is 29i cm⁻¹ at Γ. It has 54% of its kinetic energy on Au, 24% on S and 17% on Y, and moves the atoms mostly along a. S moves furthest. So the crystal would distort at 0 K, unless zero-point motion prevents it. Heat can make such a structure stable, which harmonic phonons can't show."]}, "run_times": {"this_property": ["Our DFT code, r²SCAN single point (12 atoms, 96 k-points): 22 s on 4 vCPUs (Intel Xeon).", "Our DFT code, r²SCAN single point, 55 runs: from 8 s (12 atoms, 96 k-points) to 53 s (24 atoms, 48 k-points) on 16 vCPUs, summing to 26 min.", "Our DFT code, r²SCAN DFPT permittivity and Born charges with their ground state (12 atoms, 81 k-points, further k-points of its own for the field's response): 43 s on 16 vCPUs (Intel Xeon).", "phonopy, phonon spectrum and thermal properties from given force constants (12 atoms): 2 s on 4 vCPUs (AMD EPYC).", "phonopy, phonon density of states from given force constants (12 atoms): 2 s on 4 vCPUs (AMD EPYC).", "Together these used 7.1 vCPU-hours."]}}